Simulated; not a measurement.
{"formula": "K4NpO5", "space_group": "P-1", "property": "effective masses", "method": {"name": "r²SCAN without spin–orbit coupling or phonons, as the bare bands' conductivity masses, averaged over each edge's carriers at 300 K", "program": "The DFT code and BoltzTraP2 26.3.1"}, "notes": ["A carrier's mass is the harmonic mean over directions.", "The distance to the next band is the least at one k-point, among the states within 0.1 eV of the edge.", "The moments are held in their order, which a real crystal may have lost at 300 K. Another order, even of nearly the same energy, can halve or double a heavy mass.", "Values are capped at 50 mₑ. A heavier mass is only rough, and the interpolation's noise can make it far too light.", "In reality an actinide's 5f bands are much changed by spin–orbit coupling and by correlation, which are left out, so the figures for any edge that is made of them are only a rough guide.", "Coordinates of k are in the reciprocal axes of the conventional cell.", "The remaining notes are on the crystal's structure and ground state.", "A partly filled 5f shell has several states in r²SCAN, and a calculation can end in one that is up to 0.1 eV per atom above the lowest, with another gap and another ranking of the magnetic orders.", "The ground state's moments on neptunium are the spins alone, without the orbital moments that spin–orbit coupling brings. The real moments on neptunium, and their order, may be quite different, or they may vanish.", "r²SCAN puts the filled 5f levels of neptunium too high and the empty ones too low, so the real gap may be much wider than r²SCAN's, as it was by 1.5 to 2 eV in our tests of three dioxides.", "With spin–orbit coupling a gap in r²SCAN is usually too narrow, so it needn't be nearer the real one than the gap without.", "r²SCAN can choose the wrong magnetic order, or give one to a crystal that really has none."], "caution": "Some of these results are doubtful; see the notes after them.", "values": {"electron_mass_mₑ": "over 50", "electron_masses_by_direction_mₑ": {"at 8° from a": "over 50", "at 18° from the normal to the ab plane": "over 50", "at 22° from b": "over 50"}, "electron_density_of_states_mass_mₑ": 26, "effective_density_of_conduction_states_at_300_K_per_cm3": 3.3e+21, "conduction_bottom_at": "zone-boundary point k = (0.5, 0, −0.5)", "distance_to_the_next_conduction_band_of_its_spin_eV": 0.02, "hole_mass_mₑ": "over 50", "hole_masses_by_direction_mₑ": {"at 2° from b": "over 50", "at 14° from a": "over 50", "normal to the ab plane": "over 50"}, "hole_density_of_states_mass_mₑ": 32, "effective_density_of_valence_states_at_300_K_per_cm3": 4.6e+21, "valence_top_at": "Γ", "distance_to_the_next_valence_band_of_its_spin_eV": 0.73}, "structure": {"cell": {"a": 6.421, "b": 6.459, "c": 9.672, "alpha": 108.92, "beta": 101.43, "gamma": 102.31}, "sites": [["K", "1a", 0, 0, 0], ["K", "1f", 0.5, 0, 0.5], ["K", "2i", -0.0023, 0.6106, 0.1998], ["K", "2i", 0.0193, 0.8021, 0.5964], ["K", "2i", 0.4995, 0.8013, 0.097], ["Np", "2i", 0.4942, 0.4054, 0.3049], ["O", "2i", 0.2903, 0.4071, 0.1111], ["O", "2i", 0.2941, 0.0954, 0.2658], ["O", "2i", 0.3031, 0.2862, 0.657], ["O", "2i", 0.305, 0.7441, 0.8075], ["O", "2i", 0.3167, 0.5695, 0.4636]], "relaxed_in": "r²SCAN", "starting_structure": "a guess, made by putting other elements into another crystal's structure, and relaxing or resizing it with learned potentials"}, "ground_state": {"method": "r²SCAN", "program": "dft", "energy_above_hull_meV_per_atom": 0, "magnetic_order": "antiferromagnetic"}, "notes_on_the_results": {"notes": ["Electrons, whose edge lies at the zone-boundary point k = (0.5, 0, −0.5): 100 mₑ at 8° from a, 240 at 18° from the normal to the ab plane and 890 at 22° from b, with a harmonic mean of 200. Their density-of-states mass, with all bands and valleys, is 25.8 mₑ. At the edge's own wavevector, the next band of its spin lies 0.08 eV higher. Among the states within 0.1 eV of the edge, that vertical distance falls to about 0.02 eV.", "The valence band comes within 0.02 eV of its top at the zone-boundary point k = (0.5, 0, −0.5) too.", "Holes, whose edge lies at Γ: 570 mₑ at 2° from b, 3900 at 14° from a and over 100000 normal to the ab plane, with a harmonic mean of 1500. Their band comes within 0.02 eV of that edge at the zone-boundary point k = (0.5, 0, −0.5), where the gap counts as direct. Their density-of-states mass, with all bands and valleys, is 32.2 mₑ. At the edge's own wavevector, the next band of its spin lies 0.79 eV lower. Among the states within 0.1 eV of the edge, that vertical distance falls to about 0.73 eV.", "HSE06 puts the valence top near k = (0.25, 0, 0.25), so the holes' masses may differ from these.", "The gap of these bands, 1.98 eV, is well under HSE06's, 3.99, so their edges may be other states than the real ones, or have other shapes.", "The remaining notes are on the crystal's structure and ground state.", "Learned potentials relaxed some other structures of this formula and put them higher, and DFT didn't calculate them, so one may still be lower."], "on_the_method": {"known_error": "We have no test on magnets or on bands as narrow as its electrons' and holes', whose masses depend strongly on the functional, and whose real carriers often hop as small polarons."}}, "run_times": {"this_property": ["r²SCAN single point with band energies, 4 runs (20 atoms, 120 k-points, spin-polarised): from 3.6 min (bands at 91 k-points) to 8.9 min (bands at 320 k-points) on 16 vCPUs (Intel Xeon), summing to 24 min.", "BoltzTraP2, band interpolation and Boltzmann transport (20 atoms, 14 bands, 91 irreducible k-points): 5 s on 4 vCPUs (AMD EPYC).", "Together these used 6.3 vCPU-hours."]}}